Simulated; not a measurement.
{"formula": "C7H8O3S", "space_group": "P2_12_12_1", "property": "electric field gradients and quadrupole couplings", "method": {"name": "r²SCAN+rVV10", "program": "dft", "known_error": "In our tests on 74 crystals, 83 quadrupole couplings of various elements lay typically 10% from the measured ones, and within 25% four times in five, though small ones can be far off."}, "notes": ["The gradients are for atoms at rest. Vzz is the tensor's principal value of largest size. A coupling is the size of eQVzz/h, for the isotope's tabulated quadrupole moment Q (Stone, IAEA, INDC(NDS)-0833, 2021). A site's number counts its element's sites in the structure's order.", "Our tests had no ²H. Where water or a CH₃, NH₃ or NH₄ group turns, a measured coupling is an average, and can be far smaller.", "The remaining notes are on the crystal's structure and ground state.", "In a crystal of molecules, the gap in r²SCAN+rVV10 was typically 35 to 45% narrower than by G₀W₀ in our tests."], "caution": "Some of these results are doubtful; see the notes after them.", "structure": {"cell": {"a": 4.835, "b": 7.808, "c": 18.507}, "sites": [["C", "4a", -0.0024, 0.1092, 0.0801], ["C", "4a", 0.0213, 0.0532, 0.3656], ["C", "4a", 0.0559, 0.3871, 0.1207], ["C", "4a", 0.1467, 0.5516, 0.716], ["C", "4a", 0.1998, 0.9171, 0.596], ["C", "4a", 0.228, 0.672, 0.6666], ["C", "4a", 0.2391, 0.1533, 0.4027], ["H", "4a", -0.0159, 0.5595, 0.7556], ["H", "4a", 0.0605, 0.5439, 0.4696], ["H", "4a", 0.0734, 0.8683, 0.5516], ["H", "4a", 0.1293, 0.5624, 0.375], ["H", "4a", 0.0776, 0.9273, 0.9106], ["H", "4a", 0.1575, 0.0529, 0.6042], ["H", "4a", 0.2004, 0.7377, 0.8688], ["H", "4a", 0.1889, 0.7509, 0.9984], ["O", "4a", 0.0627, 0.7879, 0.431], ["O", "4a", 0.1217, 0.8326, 0.6622], ["O", "4a", 0.1448, 0.2125, 0.472], ["S", "4a", 0.1673, 0.6333, 0.2057]], "relaxed_in": "r²SCAN+rVV10", "starting_structure": "a measured one from the Crystallography Open Database"}, "values": {"sites": {"C1": {"Vzz_1e21_V_per_m2": 4.41, "asymmetry": 0.18}, "C2": {"Vzz_1e21_V_per_m2": 1.66, "asymmetry": 0.51}, "C3": {"Vzz_1e21_V_per_m2": -2.52, "asymmetry": 0.84}, "C4": {"Vzz_1e21_V_per_m2": 1.71, "asymmetry": 0.83}, "C5": {"Vzz_1e21_V_per_m2": 4.44, "asymmetry": 0.21}, "C6": {"Vzz_1e21_V_per_m2": -2.46, "asymmetry": 0.86}, "C7": {"Vzz_1e21_V_per_m2": 3.72, "asymmetry": 0.32}, "H1": {"Vzz_1e21_V_per_m2": 3.01, "asymmetry": 0.08, "isotope": "2H", "quadrupole_coupling_size_MHz": 0.208, "highest_NQR_line_MHz": 0.16}, "H2": {"Vzz_1e21_V_per_m2": 2.74, "asymmetry": 0.07, "isotope": "2H", "quadrupole_coupling_size_MHz": 0.189, "highest_NQR_line_MHz": 0.145}, "H3": {"Vzz_1e21_V_per_m2": 2.6, "asymmetry": 0.05, "isotope": "2H", "quadrupole_coupling_size_MHz": 0.18, "highest_NQR_line_MHz": 0.137}, "H4": {"Vzz_1e21_V_per_m2": 2.62, "asymmetry": 0.06, "isotope": "2H", "quadrupole_coupling_size_MHz": 0.181, "highest_NQR_line_MHz": 0.139}, "H5": {"Vzz_1e21_V_per_m2": 2.62, "asymmetry": 0.06, "isotope": "2H", "quadrupole_coupling_size_MHz": 0.181, "highest_NQR_line_MHz": 0.139}, "H6": {"Vzz_1e21_V_per_m2": 2.73, "asymmetry": 0.07, "isotope": "2H", "quadrupole_coupling_size_MHz": 0.189, "highest_NQR_line_MHz": 0.145}, "H7": {"Vzz_1e21_V_per_m2": 2.65, "asymmetry": 0.05, "isotope": "2H", "quadrupole_coupling_size_MHz": 0.183, "highest_NQR_line_MHz": 0.14}, "H8": {"Vzz_1e21_V_per_m2": 3.22, "asymmetry": 0.19, "isotope": "2H", "quadrupole_coupling_size_MHz": 0.222, "highest_NQR_line_MHz": 0.177}, "O1": {"Vzz_1e21_V_per_m2": 17.0, "asymmetry": 0.91, "Vzz_axis": "at 34° to its shortest bond (to C)", "isotope": "17O", "quadrupole_coupling_size_MHz": 10.5, "highest_NQR_line_MHz": 2.82}, "O2": {"Vzz_1e21_V_per_m2": 17.2, "asymmetry": 0.92, "Vzz_axis": "at 33° to its shortest bond (to C)", "isotope": "17O", "quadrupole_coupling_size_MHz": 10.6, "highest_NQR_line_MHz": 2.85}, "O3": {"Vzz_1e21_V_per_m2": -16.9, "asymmetry": 0.84, "Vzz_axis": "at 90° to the line to its nearest atom, an H", "isotope": "17O", "quadrupole_coupling_size_MHz": 10.5, "highest_NQR_line_MHz": 2.85}, "S": {"Vzz_1e21_V_per_m2": 16.7, "asymmetry": 0.72, "isotope": "33S", "quadrupole_coupling_size_MHz": 28.0, "highest_NQR_line_MHz": 15.2}}}, "ground_state": {"method": "r²SCAN+rVV10", "program": "dft", "energy_above_hull_meV_per_atom": 272, "magnetic_order": "none"}, "notes_on_the_results": {"notes": ["By Löwdin's projections, O1's p orbital along the axis of Vzz holds 1.26 electrons, and the two across it 1.73 each on average; O2's p orbital along the axis of Vzz holds 1.25 electrons, and the two across it 1.73 each on average; O3's p orbital along the axis of Vzz holds 1.93 electrons, and the two across it 1.49 each on average. These counts move charge from anions to cations, so they compare only between sites with like neighbours, and to about 0.03 electron. In our tests such counts followed large changes of a gradient, but not always those of about 10%.", "Where the asymmetry is near 1, Vzz's sign and axis say little."]}, "run_times": {"this_property": ["r²SCAN+rVV10 single point with electric field gradients (76 atoms, 56 k-points): 42 s on 16 vCPUs (Intel Xeon).", "r²SCAN+rVV10 single point (76 atoms, 56 k-points): 67 s on 16 vCPUs (Intel Xeon).", "Together these used 29 vCPU-minutes."]}}